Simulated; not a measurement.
{"formula": "Cu3RhF9", "space_group": "Cc", "property": "electric field gradients and quadrupole couplings", "method": {"name": "r²SCAN+U (U = 3 eV on Cu)", "program": "dft", "known_error": "In our tests on 74 crystals, none a known magnet or with a U, 83 quadrupole couplings lay typically 10% from the measured ones, but small ones can be far off, and in four salts with nearly degenerate d orbitals Fe's Mössbauer splittings were mostly 1.6 to 3 times too large."}, "notes": ["The gradients are for atoms at rest. Vzz is the tensor's principal value of largest size. A coupling is the size of eQVzz/h, for the isotope's tabulated quadrupole moment Q (Stone, IAEA, INDC(NDS)-0833, 2021). A site's number counts its element's sites in the structure's order.", "The gradients are those of the magnetic state, whose order, uneven filling of the orbitals or slight distortion can give a site a gradient or an asymmetry that the structure's symmetry forbids. Where it makes a site's atoms differ, the largest is given. An NQR line leaves out the hyperfine field of that order, which would split it.", "The remaining notes are on the crystal's structure and ground state.", "In our tests on five chlorides and bromides, the gap in r²SCAN with a U was up to 1.5 eV too narrow. We have tested no fluoride, whose gap may be several eV too narrow.", "r²SCAN+U can choose the wrong magnetic order, or give one to a crystal that really has none.", "Where Cu is beyond divalent, the gap and the moments can be false: r²SCAN with a U gave both to LaCuO₃, whose films are paramagnetic metals (Wang et al., arXiv:2504.07369, 2025)."], "caution": "Some of these results are doubtful; see the notes after them.", "values": {"sites": {"Cu1": {"Vzz_1e21_V_per_m2": -14.1, "asymmetry": 0.13, "Vzz_axis": "at 89° to its shortest bond (to F)", "isotope": "63Cu", "quadrupole_coupling_size_MHz": 75.2, "highest_NQR_line_MHz": 37.7}, "Cu2": {"Vzz_1e21_V_per_m2": 25.6, "asymmetry": 0.76, "Vzz_axis": "towards a neighbouring F", "isotope": "63Cu", "quadrupole_coupling_size_MHz": 136, "highest_NQR_line_MHz": 74.5}, "Cu3": {"Vzz_1e21_V_per_m2": 24.9, "asymmetry": 0.57, "Vzz_axis": "towards a neighbouring F", "isotope": "63Cu", "quadrupole_coupling_size_MHz": 133, "highest_NQR_line_MHz": 69.8}, "Rh": {"Vzz_1e21_V_per_m2": -8.14, "asymmetry": 0.66}, "F1": {"Vzz_1e21_V_per_m2": 12.5, "asymmetry": 0.77}, "F2": {"Vzz_1e21_V_per_m2": -11.1, "asymmetry": 0.93}, "F3": {"Vzz_1e21_V_per_m2": 16.0, "asymmetry": 0.46}, "F4": {"Vzz_1e21_V_per_m2": -12.3, "asymmetry": 0.82}, "F5": {"Vzz_1e21_V_per_m2": 13.9, "asymmetry": 0.88}, "F6": {"Vzz_1e21_V_per_m2": 17.9, "asymmetry": 0.3}, "F7": {"Vzz_1e21_V_per_m2": 13.1, "asymmetry": 0.66}, "F8": {"Vzz_1e21_V_per_m2": 13.3, "asymmetry": 0.56}, "F9": {"Vzz_1e21_V_per_m2": 13.4, "asymmetry": 0.28}}}, "structure": {"cell": {"a": 16.383, "b": 4.708, "c": 10.666, "beta": 127.22}, "sites": [["Cu", "4a", 0, 0.015, 0], ["Cu", "4a", 0.125, 0.2973, 0.3939], ["Cu", "4a", 0.3685, 0.2053, 0.1103], ["Rh", "4a", 0.2488, 0.2775, 0.2564], ["F", "4a", 0.0677, 0.0232, 0.9133], ["F", "4a", 0.1268, 0.0819, 0.216], ["F", "4a", 0.1526, 0.4504, 0.589], ["F", "4a", 0.2291, 0.5016, 0.3991], ["F", "4a", 0.2659, 0.0434, 0.1176], ["F", "4a", 0.3428, -0.0069, 0.9217], ["F", "4a", 0.3684, 0.477, 0.2935], ["F", "4a", 0.4375, 0.5057, 0.5942], ["F", "4a", 0.4863, -0.0117, 0.2684]], "relaxed_in": "r²SCAN+U (U = 3 eV on Cu)", "starting_structure": "a calculated one from the Alexandria database"}, "ground_state": {"method": "r²SCAN+U", "program": "dft", "energy_above_hull_meV_per_atom": 122, "magnetic_order": "ferrimagnetic", "kind_of_order_is_decided_in_this_method": false}, "notes_on_the_results": {"notes": ["By Löwdin's projections, Cu1's d orbitals hold 9.17 electrons, and dxy + dx²−y² − (dxz + dyz)/2 − dz² is −0.72, with z along the axis of Vzz; Cu2's d orbitals hold 9.13 electrons, and dxy + dx²−y² − (dxz + dyz)/2 − dz² is +0.75, with z along the axis of Vzz; Cu3's d orbitals hold 9.13 electrons, and dxy + dx²−y² − (dxz + dyz)/2 − dz² is +0.76, with z along the axis of Vzz. These counts move charge from anions to cations, so they compare only between sites with like neighbours, and to about 0.03 electron. A positive imbalance makes Vzz more positive, but uneven p orbitals, which aren't counted, often outweigh it.", "Where the asymmetry is near 1, Vzz's sign and axis say little.", "The remaining notes are on the crystal's structure and ground state.", "The magnetic order is undecided, since the lowest states are too close to rank with confidence.", "The gap depends on the order: in r²SCAN+U and on the same k-points, another state, with opposed spins and no net moment, has a gap that is 0.08 eV wider.", "The electrons with a U may settle in several states, and this is the lowest that a search found in this cell."]}, "run_times": {"this_property": ["r²SCAN+U single point with electric field gradients (26 atoms, 144 k-points, spin-polarised): 2.2 min on 16 vCPUs (AMD EPYC).", "r²SCAN+U single point (26 atoms, 144 k-points, spin-polarised): 1.9 min on 16 vCPUs (AMD EPYC).", "Together these used 66 vCPU-minutes."]}}